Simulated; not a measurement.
{"series": "Knocking O, kicked with any ligands of its own, off bare monoclinic HfO₂(-111), along the normal, after a modification (added HBr)", "what_changes": "the coverage, and with it the site", "about": "These values are gathered from the members' own records, and the series may have further members that aren't given here. A pair of members is compared in the methods that have both. The methods disagree on it if two put it in opposite orders, each by more than any stated margin, and it's otherwise too close to tell if one is within that margin. Signs are counted likewise. A percentage is null where the mean size is within the margin. Agreement between methods doesn't show that they're right.", "quantities": [{"quantity": "the least kick that takes it off, in eV", "methods_and_checks": ["Molecular dynamics in r²SCAN in VASP, on few k-points, with each threshold found to within 3%. Where surfaces are compared, each has one site, chosen for its few bonds to the host, and beside a foreign atom if any is. It needn't be the easiest site. A group's atoms all get the same velocity, and the threshold for a recoil of just one of them could be quite different. A sample was searched again in other functionals. Three thresholds in r²SCAN were checked against electron-beam damage. A threshold's largest part is the energy to free an atom, which was checked by 24 elements' cohesive energies, without zero-point or spin–orbit terms. In r²SCAN those are a mean of 0.36 eV (6%) off, and the differences between elements 0.51 eV (25%), of which 94% have the right sign. The three thresholds meet the marks that were set beforehand, and those differences miss theirs, of 20%. Neither check has a surface of this sort, so it's unchecked."], "members": [{"member": "none: O from atom 105, with 2 bonds to Hf", "r²SCAN": 10.7}, {"member": "1 in the cell, or 0.8 per nm²: OH from atom 106, with 2 bonds to Hf", "r²SCAN": 7.3}, {"member": "14 in the cell, or 10.7 per nm²: H₃O from atom 121, with 0 bonds to the rest", "note": "Its own record lists doubts.", "r²SCAN": 5.96}]}, {"quantity": "the frozen removal energy, in eV", "methods_and_checks": ["In VASP, on few k-points. The energy to take the kicked atoms far away with every atom frozen, theirs and the slab's, as single points on the r²SCAN structure. The slab and the free atoms are each neutral, and each the lowest that a few starting spins led to. The other methods start from r²SCAN's electronic states, and only rVV10 has long-range dispersion. Nothing relaxes, so it's more than a desorption energy. It can't be measured."], "members": [{"member": "none: O from atom 105, with 2 bonds to Hf", "r²SCAN": 9.85, "r²SCAN+rVV10": 9.91, "PBEsol": 10.19, "RPBE": 9.26, "HSE06": 9.53}, {"member": "1 in the cell, or 0.8 per nm²: OH from atom 106, with 2 bonds to Hf", "r²SCAN": 6.45, "r²SCAN+rVV10": 6.56, "PBEsol": 6.7, "RPBE": 5.83, "HSE06": 6.3}, {"member": "14 in the cell, or 10.7 per nm²: H₃O from atom 121, with 0 bonds to the rest", "note": "Its own record lists doubts.", "r²SCAN": 5.48, "r²SCAN+rVV10": 5.62, "PBEsol": 5.31, "RPBE": 4.65, "HSE06": 5.68}], "agreement": {"margin": 0.1, "all methods": {"on_each_member's_sign": {"agree": 3, "disagree": 0}, "on_each_pair's_order": {"agree": 3, "disagree": 0}}, "r²SCAN+rVV10 against r²SCAN": {"on_each_member's_sign": {"agree": 3, "disagree": 0}, "on_each_pair's_order": {"agree": 3, "disagree": 0}, "mean_difference": 0.103, "mean_absolute_difference_as_percent_of_the_mean_size": 1.4, "mean_absolute_difference_in_changes_between_members_as_percent_of_their_mean_size": 1.8}, "PBEsol against r²SCAN": {"on_each_member's_sign": {"agree": 3, "disagree": 0}, "on_each_pair's_order": {"agree": 3, "disagree": 0}, "mean_difference": 0.14, "mean_absolute_difference_as_percent_of_the_mean_size": 3.5, "mean_absolute_difference_in_changes_between_members_as_percent_of_their_mean_size": 11.7}, "RPBE against r²SCAN": {"on_each_member's_sign": {"agree": 3, "disagree": 0}, "on_each_pair's_order": {"agree": 3, "disagree": 0}, "mean_difference": -0.68, "mean_absolute_difference_as_percent_of_the_mean_size": 9.4, "mean_absolute_difference_in_changes_between_members_as_percent_of_their_mean_size": 5.5}, "HSE06 against r²SCAN": {"on_each_member's_sign": {"agree": 3, "disagree": 0}, "on_each_pair's_order": {"agree": 3, "disagree": 0}, "mean_difference": -0.09, "mean_absolute_difference_as_percent_of_the_mean_size": 3.1, "mean_absolute_difference_in_changes_between_members_as_percent_of_their_mean_size": 11.9}}}]}